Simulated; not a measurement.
{"formula": "CdGeAs2", "space_group": "I-42d", "property": "an insulator's gap, onset of absorption and refractive index, with and without spin–orbit coupling", "method": {"name": "an absorption spectrum with spin–orbit coupling, starting from the crystal as relaxed in r²SCAN+rVV10", "program": "dft", "settings": {"gap": "HSE06", "wavelength": 589, "thickness": 500}, "run_in": "r²SCAN with spin–orbit coupling", "in_general": "Direct transitions are summed as independent particles on r²SCAN's bands, with spin–orbit coupling and without it. Both spectra get the shift that would give the plain one the chosen gap. Excitons, local fields and phonons are left out. With HSE06's gap, it missed various papers' measurements by 0.4 eV on average, mostly too low, for 15 gaps of Tl, Pb and Bi compounds, and by +4% for eight indices. The DFT code gives the band edges and the shifted dielectric function. By standard formulas, our own scripts work out the absorption, the indices and a film's limiting efficiency under the ASTM G173 spectrum, from NREL."}, "notes": ["Optical spectrum by independent particles, in the DFT code with r²SCAN and spin–orbit coupling, on the structure that r²SCAN+rVV10 relaxed, without excitons, local fields or phonons. Each transition is smeared by 0.1 eV, which limits how well an onset is placed."], "caution": "Some of these results are doubtful; see the notes after them.", "structure": {"cell": {"a": 5.956, "c": 11.243}, "sites": [["Cd", "4a", 0, 0, 0], ["Ge", "4b", 0, 0, 0.5], ["As", "8d", 0.2784, 0.25, 0.125]], "relaxed_in": "r²SCAN+rVV10", "starting_structure": "a calculated one from the Materials Project"}, "values": {"band_gap_with_spin–orbit_coupling_in_eV": null, "excess_of_the_least_direct_gap_over_the_band_gap_with_spin–orbit_coupling_in_eV": null, "photon_energy_at_which_absorption_reaches_1_per_μm_with_spin–orbit_coupling_in_eV": null, "height_of_the_onset_of_absorption_above_the_band_gap_with_spin–orbit_coupling_in_eV": null, "spread_of_the_onset_of_absorption_between_polarisations_with_spin–orbit_coupling_in_eV": null, "absorption_coefficient_at_589_nm_with_spin–orbit_coupling_in_per_μm": null, "limiting_solar_efficiency_of_a_film_500_nm_thick_with_spin–orbit_coupling_in_%": null, "refractive_index_at_589_nm_with_spin–orbit_coupling": null, "refractive_index_at_589_nm_if_that_lies_below_the_direct_gap_with_spin–orbit_coupling": null, "long-wave_refractive_index_by_independent_particles_with_spin–orbit_coupling": null, "electronic_permittivity_by_independent_particles_with_spin–orbit_coupling": null, "birefringence_at_589_nm_with_spin–orbit_coupling": null, "birefringence_at_589_nm_if_that_lies_below_the_direct_gap_with_spin–orbit_coupling": null, "long-wave_birefringence_by_independent_particles_with_spin–orbit_coupling": null, "Abbe_number_with_spin–orbit_coupling": null}, "notes_on_the_results": {"notes": ["Every transition is moved up by 0.35 eV, which without the coupling would make the least direct gap the same as in HSE06, 0.52 eV. The coupling narrows r²SCAN's least direct gap by 0.05 eV, to 0.13 eV, which the shift makes 0.48 eV. It narrows r²SCAN's band gap by 0.05 eV, and the same change turns HSE06's 0.52 eV into 0.48 eV.", "Averaged over polarisations, absorption reaches 1 per μm (10⁴ cm⁻¹) at 0.48 eV, which is at the band gap of 0.48 eV, and 10 per μm at 1.87 eV. At 589 nm (2.10 eV) it is 29 per μm.", "Some polarisation reaches 1 per μm at 0.48 eV, and at 0.67 eV all of them do, a spread of 0.19 eV. By axis, it is first reached at 0.67 eV across c and 0.48 eV along c. In between, the strongest absorption falls back to 1.1 per μm, at 0.66 eV.", "Up to 7 eV, the mean ε₂ has peaks of 14 at 2.4 eV and 15 at 3.9 eV.", "With the ions held, the mean permittivity is 14.06 in the static limit, for a long-wave index of 3.75 and a birefringence of 0.346. At 589 nm the mean refractive index is 4.46 (4.46 across c and 4.49 along c), with a birefringence of 0.025. That photon's energy lies above the direct gap, so the index there is the real part of a complex one, and can change fast with the wavelength. The mean index doesn't rise from 656 nm to 486, where it is 4.48 and 3.62, so it has no Abbe number.", "Sunlight (AM1.5G) offers 66.8 mA/cm² above the band gap of 0.48 eV, of which a film 500 nm thick on a mirror, with no reflection at its front, absorbs 61.8. With only the radiative loss of a perfect absorber with that gap, the film's efficiency would be 12.5%.", "Without the coupling, by the same functional and shift, absorption would reach 1 per μm at 0.52 eV, which is at its band gap of 0.52 eV; the spread between polarisations would be 0.21 eV; at 589 nm the absorption would be 29 per μm and the index 4.56; the film's efficiency would be 14.7%.", "The shift exceeds the unshifted direct gap with the coupling, so the strength of the absorption near the edge is uncertain. With the coupling the unshifted direct gap is under 0.15 eV. In this sum one k-point at so narrow a gap stands for its whole cell of the mesh, or is missed, so the absorption near the edge and the permittivity can be out several times over.", "These values don't count as results."]}, "run_times": {"this_calculation": ["r²SCAN single point, 2 runs (8 atoms): 9 s (75 k-points) and 12 s (200 k-points) on 4 vCPUs (AMD EPYC).", "r²SCAN single point with band energies, 3 runs (8 atoms, 147 k-points): from 10 s (bands at 3 k-points) to 40 s (bands at 70 k-points) on 4 vCPUs, summing to 61 s.", "HSE06 single point (8 atoms, 75 k-points): 37 s on 16 vCPUs (AMD EPYC).", "HSE06 single point with band energies (8 atoms, 75 k-points, bands at 3 k-points): 52 s on 16 vCPUs (AMD EPYC).", "r²SCAN+SOC single point with band energies (8 atoms, 75 k-points, with a search for the band edges over many further k-points): 64 s on 16 vCPUs (Intel Xeon).", "r²SCAN+SOC ground state and band symmetries (8 atoms, 6×6×6 k-mesh): 33 s on 16 vCPUs (AMD EPYC).", "r²SCAN+SOC single point with independent-particle optics (8 atoms, 147 k-points, 9,408-point k-mesh for the optics, 74 empty bands): 27 min on 32 vCPUs (Intel Xeon).", "r²SCAN single point with independent-particle optics (8 atoms, 147 k-points, 9,408-point k-mesh for the optics, 37 empty bands): 3.1 min on 16 vCPUs (AMD EPYC).", "r²SCAN single point with independent-particle optics (8 atoms, 200 k-points, 37 empty bands): 17 min on 4 vCPUs (Intel Xeon).", "Together these used 17 vCPU-hours."]}}